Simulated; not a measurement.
{"formula": "Ba2NdBiO6", "space_group": "C2/m", "property": "effective masses", "method": {"name": "r²SCAN without spin–orbit coupling or phonons, as the bare bands' conductivity masses, averaged over each edge's carriers at 300 K", "program": "Our DFT code and BoltzTraP2 26.3.1"}, "notes": ["A carrier's mass is the harmonic mean over directions.", "The distance to the next band is the least at one k-point, among the states within 0.1 eV of the edge.", "Real 4f levels, which are left out, can lie within the gap, and then take the place of a band edge.", "Coordinates of k are in the reciprocal axes of the conventional cell.", "The remaining notes are on the crystal's structure and ground state.", "Nd is calculated as trivalent, with its 4f electrons held in the core, so their moment and levels are left out. Its PAW file is pslibrary's, regenerated with an added f projector that was set by agreement with VASP.", "The gap in r²SCAN is usually too narrow, but the 4f levels that are left out, above all Pr's and Tb's, can really lie inside a wide gap, and make the real one narrower still.", "The ground state's values with spin–orbit coupling are our DFT code's without it, plus the changes that VASP finds in r²SCAN, since our DFT code can't add it with our PAW files that hold 4f electrons in the core."], "caution": "Some of these results are doubtful; see the notes after them.", "structure": {"cell": {"a": 10.659, "b": 6.169, "c": 6.222, "beta": 125.24}, "sites": [["Ba", "4i", 0.2481, 0, 0.7413], ["Nd", "2a", 0, 0, 0], ["Bi", "2d", 0, 0.5, 0.5], ["O", "4i", 0.2638, 0, 0.1918], ["O", "8j", 0.0395, 0.2604, 0.3042]], "relaxed_in": "r²SCAN", "starting_structure": "a calculated one from the Materials Project"}, "values": {"electron_mass_mₑ": 0.44, "electron_masses_by_direction_mₑ": {"at 13° from the normal to the bc plane": 0.43, "along b": 0.44, "at 13° from c": 0.45}, "electron_density_of_states_mass_mₑ": 0.43, "effective_density_of_conduction_states_at_300_K_per_cm3": 7.1e+18, "conduction_bottom_at": "zone-boundary point k = (1, 0, 0)", "distance_to_the_next_conduction_band_eV": 3.68, "hole_mass_mₑ": 3.1, "hole_masses_by_direction_mₑ": {"at 9° from a": 1.9, "at 9° from the normal to the ab plane": 4.1, "along b": 5.7}, "hole_density_of_states_mass_mₑ": 4.8, "effective_density_of_valence_states_at_300_K_per_cm3": 2.6e+20, "valence_top_at": "zone-boundary point k = (0, 0, 0.5)", "distance_to_the_next_valence_band_eV": 0.03}, "ground_state": {"method": "r²SCAN", "program": "our DFT code", "energy_above_hull_meV_per_atom": 0, "magnetic_order_without_4f_moments": "none"}, "notes_on_the_results": {"on_the_method": {"known_error": "We have no test on bands as narrow as its holes', whose masses depend strongly on the functional, and whose real carriers often hop as small polarons."}}, "run_times": {"this_property": ["Our DFT code, r²SCAN single point with band energies (10 atoms, 60 k-points, bands at 88 k-points): 12 s on 4 vCPUs (AMD EPYC).", "Our DFT code, r²SCAN single point with band energies, 4 runs (10 atoms, 60 k-points): from 10 s (bands at 301 k-points) to 14 s (bands at 320 k-points) on 16 vCPUs (AMD EPYC), summing to 45 s.", "BoltzTraP2, band interpolation and Boltzmann transport (10 atoms, 7 bands, 613 irreducible k-points): 10 s on 4 vCPUs (AMD EPYC).", "Together these used 13 vCPU-minutes."]}}